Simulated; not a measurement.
{"material": "P4/mmm BaNb₄O₆(001) on R-3m Bi(01-12)", "family": "joints between two conductors", "design": {"substrate": "Bi", "film": "BaNb4O6", "fit": 1}, "method": "One abrupt interface between two stoichiometric slabs in vacuum, at 0 K, with the film strained to the substrate. Indices are on the axes of each space group's standard setting. Each crystal was relaxed beforehand in r²SCAN+rVV10 in VASP. The learned potential PET-MAD ranked its faces and endings, and with D3 chose the arrangement, and but for magnetic metals and some other magnets set the film's thinning and inner displacements and each slab's far face, which DFT holds as they are. r²SCAN+rVV10 in our DFT code (PAW, 480 eV, dipole correction) relaxed up to 6 Å on each side of the interface, and the same atoms of each slab alone, for up to three pairs of endings. The values are those of the pair with the highest work of separation less the cost of its two cuts, which is the potential's less what the bare slabs gain in DFT.", "check_against_measurements": {"summary": "The works were compared with published values for 30 pairs. The 6 pairs of solid elements, whose values rest on estimated surface energies, were 0.27 J/m² off (root mean square), but the 24 of a metal on a carbide, nitride or boride, mostly measured as liquid drops and then raised by 28% (the median by which the solid metals' calculated surface energies exceed their liquids' measured surface tensions), were 1.3 J/m² too high on average, and their differences hardly beat predicting none (1.15 against 1.26 J/m²). The work functions of 41 faces, nearly all of elements, were 0.31 eV off, and 0.11 eV too low on average. Works between other compounds, and the distance, are unchecked. About a fifth of the library was added after this comparison: most of its magnets, ordered alloys and semimetals, every crystal of over 24 atoms, and those with Pr, Nd or a noble gas.", "properties": {"work of separation": {"bar": "missed, with an error in a change of 1.18 J/m², against a bar of 0.45 and 1.44 for predicting no change", "least_change_taken_as_resolved": "1.45 J/m²"}, "contact potential": {"bar": "missed, with an error in a change of 0.41 eV, against a bar of 0.30 and 0.82 for predicting no change", "least_change_taken_as_resolved": "0.45 eV"}}}, "warnings": ["So thin a slab of Bi(01-12) tends to pair its four planes into two bilayers, and then lacks the bulk's interior.", "Nothing tests how far the two crystals would react in time, or whether this interface could be grown. Other faces, endings or oxygen contents can give very different values."], "caution": "Some of these results are doubtful; see the notes after them.", "substrate": {"formula": "Bi", "space_group": "R-3m", "lattice_lengths_A": [4.524, 4.524, 12.052], "face": "(01-12)", "cells_in_the_ending": 1, "outer_planes_before_relaxing": "Bi₂, Bi₂ at 3.4 Å", "bare_work_function_eV": 4.03}, "film": {"formula": "BaNb4O6", "space_group": "P4/mmm", "lattice_lengths_A": [4.181, 4.181, 8.195], "face": "(001)", "cells_in_the_ending": 1, "outer_planes_before_relaxing": "NbO₂, Nb₂O at 2.1 Å", "on_the_relaxed_bare_face": "each element's outermost atom lies at a depth of 0.0 Å for O, 0.1 Å for Nb and 6.2 Å for Ba", "note": "The lattice lengths are the unstrained crystal's, and the bare levels the strained film's.", "bare_work_function_eV": 3.12}, "fit": "5 cells of BaNb₄O₆(001) on 4 of Bi(01-12), with [2-10] along [2-1-10], in 86.7 Å² and 142 atoms; the film is strained by +2.5% and −3.2% in the plane and +0.5% along its normal", "values": {"work_of_separation_J_per_m2": 0.74, "shortest_distance_across_A": 3.11, "contact_potential_eV": -0.91}, "standard_errors": {"contact_potential_eV": 0.1}, "definitions": {"work_of_separation_J_per_m2": "The energy to part the interface into two relaxed slabs, with the film still strained.", "shortest_distance_across_A": "The shortest distance between an atom of the substrate and one of the film.", "contact_potential_eV": "The film's work function less the substrate's, on the bare faces that join.", "standard_errors": "Rough allowances for tied endings, a field in a slab, charge in r²SCAN's bands or a semimetal's gap on the k-mesh. They aren't statistical, and leave out the method's own error."}, "search": ["the learned potential PET-MAD, with D3's dispersion, relaxed 32 placings of 2 pairs of endings, and has a work of separation of 0.78 J/m² for this one", "Bi ends, before relaxing and in one cell of its face, in Bi₂, Bi₂ at 3.4 Å", "BaNb₄O₆ ends, before relaxing and in one cell of its face, in NbO₂, Nb₂O at 2.1 Å"], "other_endings": ["in the same DFT with BaNb₄O₆ ending in BaO, NbO₂ at 2.0 Å, which ranks 0.05 J/m² behind: contact potential −2.91 eV and work of separation 0.70 J/m², with a bare work function of 1.12 eV for BaNb₄O₆ and O–Bi nearest across (its joined cell's furthest atom, of Bi, moved 0.50 Å)"], "bonding": "shortest distance across 3.11 Å (Nb–Bi, the film's atom first); contacts within 1.17 times their covalent radii and 0.7 Å of both atoms' shortest: Nb–Bi 4.6 per nm² at 3.11–3.19 Å", "structure": {"cell_A": [[9.047, 0.0, 0.0], [0.0, 9.583, 0.0], [0.0, 0.0, 40.32]], "symbols": "Bi Bi Bi Bi Bi Bi Bi Bi Bi Bi Bi Bi Bi Bi Bi Bi Bi Bi Bi Bi Bi Bi Bi Bi Bi Bi Bi Bi Bi Bi Bi Bi Ba O O O Nb Nb Nb O Nb O O Ba O O O Nb Nb Nb O Nb O O Ba O O O Nb Nb Nb O Nb O O Ba O O O Nb Nb Nb O Nb O O Ba O O O Nb Nb Nb O Nb O O Ba O O O Nb Nb Nb O Nb O O Ba O O O Nb Nb Nb O Nb O O Ba O O O Nb Nb Nb O Nb O O Ba O O O Nb Nb Nb O Nb O O Ba O O O Nb Nb Nb O Nb O O", "substrate_atoms": 32, "positions_from_the_learned_potential_A": [[9.04, 3.03, 6.64], [2.25, 0.26, 6.7], [2.25, 0.55, 9.75], [9.04, 2.61, 9.71], [4.61, 3.05, 13.16], [2.27, 0.38, 13.15], [2.27, 0.73, 16.24], [8.99, 2.71, 16.21], [9.04, 7.82, 6.64], [2.25, 5.05, 6.7], [2.25, 5.34, 9.75], [9.04, 7.4, 9.71], [4.46, 7.85, 13.13], [2.28, 5.04, 13.17], [2.29, 5.34, 16.2], [0.11, 7.51, 16.2], [4.51, 3.03, 6.64], [6.78, 0.26, 6.7], [6.78, 0.55, 9.75], [4.52, 2.61, 9.71], [9.0, 3.04, 13.17], [6.8, 0.24, 13.18], [6.81, 0.57, 16.22], [4.62, 2.71, 16.22], [4.51, 7.82, 6.64], [6.78, 5.05, 6.7], [6.78, 5.34, 9.75], [4.52, 7.4, 9.71], [0.07, 7.84, 13.17], [6.81, 5.17, 13.19], [6.8, 5.53, 16.23], [4.46, 7.49, 16.21], [8.18, 2.4, 33.58], [7.27, 9.09, 33.68], [0.03, 0.48, 31.73], [6.37, 1.43, 31.72], [7.27, 9.1, 31.63], [0.04, 0.48, 29.59], [6.37, 1.43, 29.59], [8.18, 2.39, 29.62], [7.27, 9.1, 27.57], [0.04, 0.47, 27.48], [6.37, 1.43, 27.48], [8.18, 2.39, 25.48], [7.27, 9.1, 25.48], [0.04, 0.47, 23.48], [6.38, 1.44, 23.49], [7.28, 9.1, 23.42], [0.04, 0.47, 21.33], [6.38, 1.41, 21.34], [8.18, 2.39, 21.44], [7.27, 9.13, 19.33], [0.04, 0.47, 19.25], [6.37, 1.45, 19.3], [0.94, 8.15, 33.58], [0.03, 5.26, 33.68], [1.84, 6.23, 31.73], [8.18, 7.18, 31.72], [0.04, 5.27, 31.63], [1.85, 6.23, 29.59], [8.18, 7.18, 29.59], [0.94, 8.14, 29.62], [0.04, 5.27, 27.57], [1.85, 6.22, 27.48], [8.18, 7.18, 27.48], [0.94, 8.14, 25.48], [0.04, 5.26, 25.48], [1.85, 6.22, 23.49], [8.18, 7.18, 23.49], [0.04, 5.26, 23.42], [1.84, 6.22, 21.34], [8.19, 7.16, 21.33], [0.94, 8.14, 21.44], [0.04, 5.26, 19.34], [1.85, 6.24, 19.28], [8.17, 7.18, 19.3], [4.56, 0.48, 33.58], [3.65, 7.18, 33.68], [5.46, 8.14, 31.73], [2.75, 9.1, 31.72], [3.66, 7.18, 31.63], [5.47, 8.14, 29.59], [2.75, 9.1, 29.59], [4.56, 0.47, 29.62], [3.66, 7.18, 27.57], [5.47, 8.14, 27.48], [2.75, 9.1, 27.48], [4.56, 0.47, 25.48], [3.66, 7.18, 25.48], [5.47, 8.13, 23.49], [2.75, 9.1, 23.5], [3.66, 7.18, 23.42], [5.48, 8.15, 21.34], [2.75, 9.09, 21.35], [4.56, 0.47, 21.46], [3.67, 7.19, 19.34], [5.47, 8.15, 19.28], [2.76, 9.09, 19.31], [6.37, 6.23, 33.58], [5.46, 3.34, 33.68], [7.27, 4.31, 31.73], [4.56, 5.27, 31.72], [5.46, 3.35, 31.63], [7.28, 4.31, 29.59], [4.56, 5.27, 29.59], [6.37, 6.22, 29.62], [5.47, 3.35, 27.57], [7.28, 4.31, 27.48], [4.56, 5.27, 27.48], [6.37, 6.22, 25.48], [5.46, 3.35, 25.48], [7.28, 4.3, 23.48], [4.56, 5.27, 23.49], [5.47, 3.35, 23.42], [7.29, 4.32, 21.34], [4.57, 5.25, 21.33], [6.37, 6.22, 21.44], [5.45, 3.37, 19.34], [7.28, 4.29, 19.27], [4.56, 5.27, 19.28], [2.75, 4.31, 33.58], [1.84, 1.43, 33.68], [3.65, 2.39, 31.73], [0.94, 3.35, 31.72], [1.85, 1.43, 31.63], [3.66, 2.39, 29.59], [0.94, 3.35, 29.59], [2.75, 4.31, 29.62], [1.85, 1.43, 27.57], [3.66, 2.39, 27.48], [0.94, 3.35, 27.48], [2.75, 4.31, 25.48], [1.85, 1.43, 25.48], [3.66, 2.39, 23.5], [0.94, 3.35, 23.49], [1.85, 1.43, 23.42], [3.66, 2.39, 21.35], [0.94, 3.35, 21.33], [2.75, 4.3, 21.45], [1.85, 1.41, 19.34], [3.65, 2.38, 19.29], [0.96, 3.35, 19.29]], "relaxed_positions_A": [[9.04, 3.03, 6.64], [2.25, 0.26, 6.7], [2.25, 0.55, 9.75], [9.04, 2.61, 9.71], [4.62, 2.98, 13.15], [2.31, 0.28, 13.08], [2.33, 0.67, 16.28], [9.05, 2.63, 16.17], [9.04, 7.82, 6.64], [2.25, 5.05, 6.7], [2.25, 5.34, 9.75], [9.04, 7.4, 9.71], [4.52, 7.76, 13.04], [2.31, 4.98, 13.15], [2.32, 5.29, 16.2], [0.13, 7.42, 16.15], [4.51, 3.03, 6.64], [6.78, 0.26, 6.7], [6.78, 0.55, 9.75], [4.52, 2.61, 9.71], [9.04, 2.97, 13.11], [6.83, 0.18, 13.13], [6.86, 0.5, 16.22], [4.68, 2.63, 16.24], [4.51, 7.82, 6.64], [6.78, 5.05, 6.7], [6.78, 5.34, 9.75], [4.52, 7.4, 9.71], [0.1, 7.76, 13.07], [6.83, 5.09, 13.16], [6.84, 5.46, 16.22], [4.5, 7.42, 16.21], [8.17, 2.4, 33.52], [7.25, 9.1, 33.63], [0.02, 0.48, 31.67], [6.36, 1.44, 31.66], [7.26, 9.11, 31.58], [0.02, 0.48, 29.53], [6.35, 1.44, 29.53], [8.16, 2.4, 29.56], [7.26, 9.1, 27.51], [0.02, 0.48, 27.42], [6.36, 1.44, 27.43], [8.17, 2.4, 25.42], [7.26, 9.1, 25.42], [0.02, 0.48, 23.42], [6.36, 1.44, 23.43], [7.26, 9.1, 23.34], [0.02, 0.48, 21.29], [6.35, 1.44, 21.29], [8.16, 2.4, 21.35], [7.24, 9.14, 19.25], [0.02, 0.48, 19.22], [6.34, 1.45, 19.26], [0.93, 8.15, 33.52], [0.02, 5.27, 33.63], [1.83, 6.23, 31.67], [8.16, 7.19, 31.66], [0.02, 5.27, 31.58], [1.83, 6.23, 29.53], [8.16, 7.19, 29.53], [0.93, 8.14, 29.56], [0.02, 5.27, 27.51], [1.83, 6.23, 27.42], [8.17, 7.19, 27.43], [0.93, 8.15, 25.42], [0.02, 5.27, 25.42], [1.83, 6.23, 23.43], [8.16, 7.19, 23.43], [0.02, 5.27, 23.34], [1.82, 6.22, 21.29], [8.17, 7.18, 21.28], [0.93, 8.15, 21.35], [0.02, 5.28, 19.26], [1.83, 6.24, 19.24], [8.15, 7.2, 19.24], [4.55, 0.49, 33.52], [3.63, 7.18, 33.63], [5.45, 8.15, 31.67], [2.74, 9.11, 31.66], [3.64, 7.19, 31.58], [5.45, 8.15, 29.53], [2.74, 9.11, 29.53], [4.54, 0.48, 29.56], [3.64, 7.19, 27.51], [5.45, 8.15, 27.42], [2.74, 9.11, 27.43], [4.55, 0.48, 25.42], [3.64, 7.19, 25.42], [5.45, 8.14, 23.43], [2.74, 9.1, 23.44], [3.64, 7.19, 23.34], [5.45, 8.15, 21.29], [2.74, 9.11, 21.3], [4.55, 0.48, 21.36], [3.66, 7.19, 19.25], [5.46, 8.16, 19.24], [2.74, 9.08, 19.26], [6.36, 6.24, 33.52], [5.44, 3.35, 33.63], [7.26, 4.32, 31.67], [4.55, 5.27, 31.66], [5.45, 3.36, 31.58], [7.26, 4.32, 29.53], [4.55, 5.27, 29.53], [6.35, 6.23, 29.56], [5.45, 3.35, 27.51], [7.26, 4.31, 27.42], [4.55, 5.27, 27.43], [6.36, 6.23, 25.42], [5.45, 3.35, 25.42], [7.26, 4.31, 23.42], [4.55, 5.27, 23.43], [5.45, 3.36, 23.34], [7.26, 4.32, 21.28], [4.55, 5.27, 21.29], [6.35, 6.23, 21.35], [5.42, 3.36, 19.25], [7.26, 4.3, 19.23], [4.54, 5.26, 19.24], [2.74, 4.32, 33.52], [1.82, 1.43, 33.63], [3.64, 2.4, 31.67], [0.93, 3.36, 31.66], [1.83, 1.44, 31.58], [3.64, 2.4, 29.53], [0.93, 3.36, 29.53], [2.73, 4.31, 29.56], [1.83, 1.44, 27.51], [3.64, 2.4, 27.42], [0.93, 3.36, 27.43], [2.74, 4.31, 25.42], [1.83, 1.44, 25.42], [3.64, 2.4, 23.43], [0.93, 3.35, 23.43], [1.83, 1.44, 23.34], [3.64, 2.4, 21.3], [0.92, 3.37, 21.28], [2.74, 4.31, 21.35], [1.83, 1.41, 19.25], [3.62, 2.39, 19.25], [0.93, 3.36, 19.24]], "largest_force_eV_per_A": 0.049}, "notes_on_the_results": {"warnings": ["Bi has few states at its Fermi level, which its faces, strain or doping can therefore move, and it's calculated without spin–orbit coupling. On this k-mesh its slab shows a gap of 0.20 eV, within which that level is unsure, and the standard errors allow half of it."]}, "run_times": ["structure search with the learned potential PET-MAD and D3 (142 atoms): 247 s on 16 vCPUs (Intel Xeon).", "r²SCAN+rVV10 relaxation of a slab in our DFT code, 5 runs (32 to 142 atoms): 38 to 228 s each on 16 vCPUs (AMD EPYC).", "r²SCAN+rVV10 single point of a slab in our DFT code, 2 runs (142 atoms): 275 to 285 s each on 60 vCPUs (AMD EPYC).", "r²SCAN+rVV10 single point of a slab in our DFT code, 3 runs (32 to 110 atoms): 46 to 288 s each on 16 vCPUs (AMD EPYC, Intel Xeon)."]}